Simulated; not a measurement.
{"formula": "Gd6IrO12", "space_group": "R-3", "property": "surface energy and band edges", "of": {"face": "(0 0 0 1)", "termination": "3 O, with 3 O at 0.39 Å and 3 Gd at 0.83 Å beneath it as cut"}, "method": {"name": "r²SCAN on a slab", "program": "dft", "known_error": "Magnets with a gap are untested, and on ten faces of other crystals ionisation energies were on average 0.8 eV too low in r²SCAN and 0.4 eV off in HSE06, and up to 1.7 and 1.1 too low."}, "notes": ["The slab was started in the crystal's magnetic order, and no other was tried at the face.", "The band edges are the crystal's own, and leave out the face's states in the gap.", "The moments are sizes, for each element's outermost atoms, however deep those lie. Each is within a sphere whose radius is about 0.4 of its atom's shortest bond, so a change in that bond at the face changes the value by that alone.", "The cut breaks 14.2 Gd–O (2.32 to 2.42 Å) bonds per nm², for the two new faces together.", "The slab's atoms weren't shaken in DFT, so any distortion that orders the orbitals at the face may have been missed. In our tests with a U on six faces whose ions have a choice of orbitals, shaking lowered two surface energies, by 12 and 23%.", "The slab is bare and stoichiometric. A learned potential (PET-OMat, with Tb for Gd) chose its cut and starting positions, from which r²SCAN relaxed it, with its middle held. A reconstruction may have been missed.", "The remaining notes are on the crystal's structure and ground state.", "With spin–orbit coupling a gap in r²SCAN is usually too narrow, so it needn't be nearer the real one than the gap without.", "The magnetic orders were compared without spin–orbit coupling, which is strong on Ir, and can change which is lowest.", "r²SCAN can choose the wrong magnetic order, or give one to a crystal that really has none."], "caution": "The crystal's structure or ground state is in some doubt; see the notes after the results.", "values": {"surface_energy_J_per_m2": 0.87, "ionisation_energy_eV": 5.89, "electron_affinity_eV": 4.87, "gap_at_face_eV": 0.69, "filled_surface_states_above_valence_top_eV": 0.33, "tensile_surface_stress_averaged_over_directions_N_per_m": 1.8, "outer_atoms_move_out_from_slab_middle_A": {"O": -0.14}, "moment_within_spheres_of_topmost_atoms_μB": {"Gd": 6.82, "Ir": 1.13}, "their_moment_within_spheres_in_the_crystal_μB": {"Gd": 6.83, "Ir": 1.21}}, "structure": {"cell": {"a": 9.893, "c": 9.455}, "sites": [["Gd", "18f", 0.0447, 0.2558, 0.6452], ["Ir", "3a", 0, 0, 0], ["O", "18f", 0.0345, 0.2247, 0.4019], ["O", "18f", 0.0418, 0.1839, 0.8904]], "relaxed_in": "r²SCAN", "starting_structure": "a guess, made by putting other elements into another crystal's structure, and relaxing or resizing it with learned potentials", "slab": {"atoms": 114, "thickness_A": 18.9, "surface_cell": {"a": 9.89, "b": 9.89, "gamma": 60.0}}}, "ground_state": {"method": "r²SCAN", "program": "dft", "energy_above_hull_meV_per_atom": 0, "magnetic_order": "antiferromagnetic"}, "notes_on_the_results": {"notes": ["A calculation of the band edges in HSE06 failed.", "The values leave out spin–orbit coupling, which takes the crystal's gap from 1.02 to 0.85 eV, and can move both band edges.", "The remaining notes are on the crystal's structure and ground state.", "The ground state's band edges weren't searched for again with spin–orbit coupling, so its gap with that may be too wide.", "Without a U, the gap in r²SCAN of a compound with moments on an open d shell can be several times too narrow."]}, "run_times": {"this_property": ["The learned potential PET-OMat, first guess at the structure, which DFT may not use (38 atoms): 10 s on 4 vCPUs (Intel Xeon).", "The learned potential PET-OMat, screening and relaxations of candidate slabs, 5 runs: from 8 s (at most 96 atoms) to 15 min (at most 192 atoms, 10 faces) on 16 vCPUs, summing to 20 min.", "r²SCAN relaxation in a fixed cell, 6 runs (spin-polarised, cell with vacuum): from 84 s (76 atoms, 4 k-points, 7 steps) to 8.0 min (190 atoms, 6 k-points, 5 steps) on 16 vCPUs (AMD EPYC), summing to 25 min.", "r²SCAN single point, 12 runs (spin-polarised): from 17 s (38 atoms, 54 k-points) to 10 min (190 atoms, 12 k-points, cell with vacuum) on 16 vCPUs (AMD EPYC), summing to 30 min.", "r²SCAN single point with band energies, 4 runs (spin-polarised): from 13 s (38 atoms, 3×3×3 k-mesh, bands at 1 k-point) to 17 min (190 atoms, 12 k-points, bands at 17 k-points, cell with vacuum) on 16 vCPUs (AMD EPYC), summing to 27 min.", "HSE06 single point with band energies (38 atoms, 3×3×3 k-mesh, bands at 3 k-points, spin-polarised): 87 s on 32 vCPUs (AMD EPYC).", "HSE06 single point, unfinished, 2 runs (76 atoms, 4 k-points, spin-polarised, cell with vacuum): 6.3 h each on 32 vCPUs.", "HSE06 single point, out of memory (114 atoms, 4 k-points, spin-polarised, cell with vacuum): 70 s on 16 vCPUs (AMD EPYC).", "Together these used 428 vCPU-hours.", "These runs were for 3 cuts of its faces together."]}}